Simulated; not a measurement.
{"formula": "Ba3ZnNp2O9", "space_group": "P-3m1", "property": "band gap", "method": {"name": "HSE06, without phonons or spin–orbit coupling", "program": "dft", "known_error": "We have no test on such magnets, and in our tests on four magnetic dioxides of actinides HSE06 missed the measured gap by 0.3 eV on average."}, "notes": ["Whether the gap is direct is judged in the zone of the magnetic cell, which is twice as large as the crystal's primitive cell and folds its bands.", "Spin–orbit coupling, which is left out, splits a partly filled f shell, and may change this gap markedly.", "The remaining notes are on the crystal's structure and ground state.", "A partly filled 5f shell has several states in r²SCAN, and a calculation can end in one that is up to 0.1 eV per atom above the lowest, with another gap and another ranking of the magnetic orders.", "The ground state's moments on neptunium are the spins alone, without the orbital moments that spin–orbit coupling brings. The real moments on neptunium, and their order, may be quite different, or they may vanish.", "r²SCAN puts the filled 5f levels of neptunium too high and the empty ones too low, so the real gap may be much wider than r²SCAN's, as it was by 1.5 to 2 eV in our tests of three dioxides.", "r²SCAN can choose the wrong magnetic order, or give one to a crystal that really has none."], "caution": "The crystal's structure or ground state is in some doubt; see the notes after the results.", "values": {"band_gap_eV": 2.63, "gap_type": "indirect", "least_direct_gap_eV": 2.69, "band_gap_with_spin_orbit_eV": null}, "structure": {"cell": {"a": 6.014, "c": 7.414}, "sites": [["Ba", "1a", 0, 0, 0], ["Ba", "2d", "1/3", "2/3", 0.3477], ["Zn", "1b", 0, 0, 0.5], ["Np", "2d", "1/3", "2/3", 0.8228], ["O", "3e", 0.5, 0, 0], ["O", "6i", 0.1672, 0.8328, 0.6663]], "relaxed_in": "r²SCAN", "starting_structure": "a calculated one from the Alexandria database"}, "ground_state": {"method": "r²SCAN", "program": "dft", "energy_above_hull_meV_per_atom": 37, "band_gap_eV": 0.69, "band_gap_with_spin_orbit_eV": 0.5, "magnetic_order": "antiferromagnetic"}, "notes_on_the_results": {"notes": ["HSE06 with spin–orbit coupling isn't set up here for magnets. The change that the coupling makes in r²SCAN would leave a gap of 2.44 eV, but what it does to this partly filled shell there needn't hold in HSE06.", "The remaining notes are on the crystal's structure and ground state.", "In its magnetic order, a distortion strains the crystal by up to 0.6% and shifts atoms by up to 0.02 Å, which is averaged out in the structure that is given."]}, "run_times": {"this_property": ["HSE06 single point with band energies (30 atoms, 24 k-points, bands at 4 k-points, spin-polarised): 41 min on 16 vCPUs (Intel Xeon).", "HSE06 single point with band energies (30 atoms, 24 k-points, bands at 4 k-points, spin-polarised): 29 min on 32 vCPUs (Intel Xeon).", "PBEsol+U single point, 2 runs (30 atoms, 9 k-points, spin-polarised): 57 to 88 s each on 4 vCPUs (Intel Xeon).", "PBEsol+U search for the lowest filling of the orbitals (30 atoms, 9 k-points, spin-polarised, light settings): 8.2 min on 4 vCPUs (Intel Xeon).", "Together these used 27 vCPU-hours."]}}